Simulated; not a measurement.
{"film": "RhAl", "face": "RhAl(110)", "precursor": "RhH(PF3)4", "co_reactants": ["Al(CH3)2Cl", "H2"], "about": "A calculated cycle of thermal atomic layer deposition (ALD), in growth on one face of the film itself, so it says nothing of nucleation on another material. Its values are calculated, and use a measurement only where they say so. The precursor and the process may never have been tried, and volatility wasn't calculated. * marks an adsorbed species, (g) a gas and (s) a solid. Formulas show which atoms are joined, and no multiple bonds.", "caveat": "In rev-vdW-DF2's tests of this slab with Cl, CO and an adatom, a finer k-mesh than the energies' moved an energy of adsorption by up to 0.04 eV (2.3%), a wider cell (where the site was the same) by 0.009 eV (0.5%), and more held layers by 0.06 eV (3.7%), where the percentages are of those energies' mean size.", "series": ["Thermal ALD on RhAl(110) with Al(CH3)2Cl and then H2, in which the metal's precursor changes", "Thermal ALD on RhAl(110) from RhH(PF3)4, in which the co-reactant changes", "Thermal ALD from RhH(PF3)4 and Al(CH3)2Cl and then H2, in which the film or its face changes"], "conditions": "RhH(PF3)4 at 10 Pa for 2 s, then Al(CH3)2Cl at 100 Pa for 10 s, then H2 at 100 Pa for 10 s, each followed by 5 s in vacuum. Single Al(CH3)2Cl units are in equilibrium with larger molecules, which are taken to land as such units with no barrier.", "method": {"slab": "The slab was cut from the crystal at rev-vdW-DF2's lattice (a = 2.990 Å), and is 6.4 Å thick, with its lowest 50% of atoms held and Al and Rh outermost. In rev-vdW-DF2 it had the lowest surface energy of 8 endings of 5 low-index faces that aren't polar, each in its smallest cell, at chemical potentials midway between those of the film's equilibria with its two neighbouring solids.", "dft": "Plane-wave PAW DFT in our DFT code. Each adsorbed fragment and each step was calculated alone on a slab about 11 to 14 Å wide. Learned potentials proposed poses and paths, and rev-vdW-DF2 gave the structures and the adsorbates' harmonic vibrations. r²SCAN+rVV10, optB88-vdW and RPBE are single points on those. optB88-vdW is close kin to rev-vdW-DF2, so their agreement shows little. RPBE has no dispersion, and can leave a molecule unbound on those structures, which acts as a false barrier to its landing, so its kinetics means little for bulky precursors.", "network": "The steps were listed by rule: the loss of each ligand, the scissions of small fragments, chosen transfers of H and of ligands, and the ways to volatile products. A step outside that list may be faster. A metal complex or silane that any of our cycles doses is taken only in the pose in which it lands, even where a step makes it on the face. Some have a form that is lower by 0.2 to about 2 eV, so such a step can be far too slow. No step here joins C* to C2*, which can matter. The co-reactant by itself runs on all this cycle's steps, which depend on the precursor's ligands, so its own deposit, and whether growth counts as self-limited, can differ greatly between cycles on one face.", "rates": "Harmonic transition-state theory, on the adsorbates' own modes less a saddle's lowest, with those under 50 cm⁻¹ raised to that, and ideal gases with their full entropy. There's no tunnelling, and equivalent paths count once. Diffusion and a molecule's landing in its adsorbed state are assumed to have no barrier. An atom joins or leaves a solid, with no barrier, as a bare adatom. On a flat face a lone one usually lies well above the solid, so the last ligand may leave more easily at a real step or island. A metal atom can also do so with one of the face's O, as at a kink, and in a further run with one halogen. Either can give etching, which may or may not be real. Where DFT's layers of a compound film's own elements, or of Al or Zn, gather into islands, atoms also pass straight between those and the solids, which can speed etching as well as growth, though a step's values are a lone adatom's. Other atoms first have to leave theirs.", "simulation": "Our own mean-field rate equations, with 15 sites a nm² and nothing fitted to measurements, ran from the clean face for up to 100 cycles. Residues can go on building up for thousands, so even a growth that isn't marked as still changing may later fall, or stop. By-products never return, one with a metal, Si or B but no C or H leaves no faster than its vapour pressure in that functional allows (where it isn't also a reactant, and the calculated solids and 100 Pa of O2 can make it up; RPBE's is often many powers of ten above the others', and can give false etching), and the face keeps its structure. In a cycle, residues stay on top and block the face, and a solid that their chemical potentials favour is only noted. The precursor was also run by itself, on the steps that all its cycles on this face share, and once more with its metal's carbides, nitrides, oxides and phosphides free to grow and one atomic layer of the film within reach. Any carbon of its own can also become graphite, with no barrier, in a third such run, and in no other. In those three its own O, and its N except on a nitride, are crowded as its other fragments are. No other solid has a surface of its own, so the model can miss the growth of an oxide that ends a real window. The cycles ended sooner only where they repeated exactly, or were very slow to integrate. Any others are marked as still changing if their deposit varied by over 5% plus 0.005 atoms a nm² in the last 30, unless they swing. A swing's mean can depend on the time steps. The metal and each calculated compound of the film's two elements can grow, with no barrier to nucleation or to mixing, though a bare metal atom reaches a compound only through its pure solid, and one atomic layer of the earlier film can react in each cycle, or in the whole of a reactant's run by itself. Many windows rest on that depth. Bare foreign adatoms that are under 1e-20 a site name no solid, unless the face also holds islands of them, or bare carbon chains. A gas whose solids weren't calculated is assumed to have another halide's vapour pressure: RhCl3 takes RhI3's. In rev-vdW-DF2 at 300 °C, 37 pairs of one metal's like chlorides, bromides and iodides, of which at least one was under 100 Pa, differed by a mean 0.8 powers of ten (6% of the free energy of vaporisation), and Mo's and Rh's fluorides by up to 4.", "crowding": "A fragment's binding weakens as in DFT's layers of it, or of one with the same two or more atoms other than H, and steeply beyond the densest, which a small cell can make too sharp for a large ligand. Any other, and NH3, is raised by the layer's spreading pressure times its van der Waals footprint, and if it's volatile by at most its binding. Any attraction in DFT's layers is left out, unless single atoms gather into islands. A gas with a calculated vapour pressure counts as volatile above 1e-4 Pa, a sharp switch that can itself start or stop the growth. Only this cycle's own layers lend their curves, so another cycle on this face may crowd the same fragment differently. A molecule that may lie on top of the layer takes almost no room, so one that evaporates slowly can pile up past a layer. A metal complex's saddle is raised as its reactants are, and any other by the mean of its two sides. There are no hydrogen bonds between unlike species, so NH3 and H2O are hindered too much. In 5678 of our rev-vdW-DF2 calculations of a fragment or a saddle in a layer of another, made after this rule was chosen, the mean rise was 0.52 eV, and 0.80 eV by this rule, whose mean error was 0.50 eV (77% of the rises' mean size). 40% of those layers were of O, CO, Cl or F, and 75% on pure metals. A full layer can jam, since a step's products need their whole size in it, which can give a false lack of growth. Growth can be very sensitive to those sizes: making one residue 7% smaller cut one cycle's a hundredfold, and giving fragments that differ only in H their own sizes, in place of one, moved some onsets by over 200 K, in several functionals alike. The model also assumes that H crowds only H, that bare metal atoms crowd only each other, that a co-reactant's own O, N, halogen, Si, B, Al or Zn species crowd only each other (but for O beside a halide or oxide precursor), and that all the rest crowd each other. In DFT's layers those groups do crowd each other. The assumption stands in for a real layer's defects and for reactions on top of it, so the groups' amounts can add up to more than a real face holds. One further run has a single group."}, "checks_against_measurements": ["This model missed our pass mark against published processes (70% of each outcome right, and temperatures within 50 K, better than guessing their median and 75% in order). So did an earlier version, whose cases guided its changes. It ran at its own doses, on flat faces, and is fitted to no case, but wasn't built blind to any. Growth counted, self-limited or not, at any temperature that the paper tried, unless one foreign solid stayed favoured. The figures are rev-vdW-DF2's. Its new cases are too few for a pass. Of 6 processes that grew the metal, it grew it in 3, but all of those are just old cases with one more dose. In 6 that grew an oxide or a nitride, it grew no metal, but nothing else either. For 7 precursors, its temperatures of decomposition were a mean 219 K from the published ones (42% of the absolute temperature; +162 K with its sign), or 120 K (23%; +40 K) if their carbon can become graphite, against 85 K for guessing their median. Many of the published ones are only upper bounds, and one is disputed. On the old cases, which are no test of the changes, it grew the metal in 19 of the 24 that did (RPBE in 4, and rev-vdW-DF2 in 2 if every adsorbate crowds every other), and wrongly in 3 of the 11 that didn't. It was off by 78 K (16%; +58 K) in 18 lowest reported temperatures of growth, against 47 K for guessing, and by 267 K (50%; +255 K) in 8 of decomposition, or 126 K (24%; +37 K) with graphite, against 86 K. Temperatures outside 50 to 650 °C count as those ends, and without graphite 9 of the 15 precursors didn't decompose below 650 °C. Most of the processes that grew the metal burn the ligands of Ru, Rh or Ir, and none confirms the model's growth from a chloride, or of a silicide or an aluminide.", "Against the tabulated enthalpies of 26 whole reactions of 12 precursors (halides, carbonyls and RuO₄), for each molecule of precursor, the mean absolute error was 1.57 eV (47% of the mean size) in rev-vdW-DF2, 1.59 (47%) in r²SCAN+rVV10, 1.94 (57%) in optB88-vdW and 1.76 (52%) in RPBE. Every one was too far uphill in every method, so the methods' spread doesn't show this error. VASP repeated three of them in all but RPBE, and was a further 0.05 to 0.36 eV uphill (2% to 13% of the error). In rev-vdW-DF2, 93 differences between them of over 0.3 eV (5.1 on average) were 15% off, and 95% had the right sign. So rev-vdW-DF2 missed our pass mark (0.5 eV and 15%). For 3 that burn two precursors' ligands, the mean absolute error was 5.53 eV (8.9% of the mean size) in rev-vdW-DF2, 4.46 (7.1%) in r²SCAN+rVV10, 5.67 (9.1%) in optB88-vdW and 4.88 (7.8%) in RPBE. So rev-vdW-DF2 missed our pass mark (the same).", "Against 15 barriers of small molecules on Ru, Rh, Ir and NiAl, derived from measurements (three are those of functionals that match molecular beams, one of them RPBE), the mean absolute error was 0.41 eV (46% of the mean size) in rev-vdW-DF2, 0.50 (55%) in r²SCAN+rVV10, 0.35 (39%) in optB88-vdW and 0.16 (18%) in RPBE. On average rev-vdW-DF2 put the 7 from the gas 0.56 eV (77%) too low, the 5 splittings on the surface 0.29 eV (31%) too low and the 3 recombinations 0.28 eV (22%) too high. In rev-vdW-DF2, 29 differences between them of over 0.2 eV (0.87 on average) were 58% off, and 86% had the right sign. So rev-vdW-DF2 missed our pass mark (0.2 eV and 25%, with differences under 50% off and 85% right in sign). RPBE met it. Trends between faces are barely tested. No measured case had a halogen, a precursor or a large ligand, or was on Mo or a silicide.", "Against 9 binding energies of H, O and small molecules on Ru, Rh and Ir, derived from measurements, the mean absolute error was 0.33 eV (29% of the mean size) in rev-vdW-DF2, 0.49 (43%) in r²SCAN+rVV10, 0.33 (29%) in optB88-vdW and 0.29 (25%) in RPBE. In rev-vdW-DF2, all of them were too strong. RPBE's error is mostly that of NH₃ and two alkanes, which it binds too weakly or not at all. In rev-vdW-DF2, 7 differences between them of over 0.2 eV (0.61 on average) were 25% off, and 100% had the right sign. So rev-vdW-DF2 missed our pass mark (0.2 eV and 25%, with differences under 50% off and 85% right in sign). Trends between faces are barely tested. No measured case had a halogen, a precursor or a large ligand, or was on Mo or a compound."], "this_network": {"fragments": 76, "steps": {"with a saddle": 98, "with no saddle on their lowest proposed path": 4, "with an estimated top": 4, "dropped, since a fragment of theirs falls apart by itself": 2}, "layers": 15}, "how_steps_are_given": "Each functional's list is the reaction energy and the barrier (electronic, in eV), and log10 of the rate constant per second at 200, 300 and 400 °C. All are for the bare face, and count from reactants that lie apart, so crowding changes them. A rate is the constant times each reactant's coverage, and a landing's is for one site at its dose's pressure. The bonds and the prefactor are rev-vdW-DF2's, and the prefactor goes with the electronic barrier at 300 °C. The lists of fastest steps rank only scissions, chosen transfers and desorption, and not additions or most other reverse steps, which may be faster.", "cycle": {"simulation": "rev-vdW-DF2's at 600 °C", "outcome": "self-limited growth, off the film's composition, with solid AlP favoured", "its last cycle's balance for each Rh atom, to two figures, without traces but with side reactions, which an endless supply of gas can make huge": "RhH(PF3)4(g) + 2800 Al(CH3)2Cl(g) → 0.045 Rh4Al13(s) + 0.37 Rh2Al5(s) + 0.031 Rh2Al9(s) + 6.3 Al(CH3)Cl2(g) + 0.86 AlCl3(g) + 2700 AlCl(g) + 5.2 AlF(g) + 2.2 PF3(g) + 0.28 C2H4(g) + 170 C2H2(g) + 320 H2(g) + 5100 CH3(g) + 27 CH4(g) + 1.8 PH3(g)", "route": "One closed route along that cycle's net flows, for one unit of Rh2Al5. Others run beside it, so its net reaction needn't be the balance. This route uses up RhAl in the dose of Al(CH3)2Cl, unlike the simulated dose as a whole, which gains it. This route uses up Rh4Al13 in the dose of H2, unlike the simulated dose as a whole, which gains it. On balance this route takes up no H2.", "net": {"reaction": "2 RhH(PF3)4(g) + 10 Al(CH3)2Cl(g) → Rh2Al5(s) + 5 Al(CH3)Cl2(g) + 8 PF3(g) + H2(g) + 15 CH3(g)", "electronic energy, and free energy at 200, 300 and 400 °C with each gas at 1 bar, in eV": {"rev-vdW-DF2": [26.44, 13.62, 11.34, 9.08], "r²SCAN+rVV10": [25.28, 12.46, 10.17, 7.92], "optB88-vdW": [26.43, 13.61, 11.33, 9.07], "RPBE": [23.96, 11.13, 8.85, 6.59]}, "agreement": "The functionals agree on the sign at 300 °C, where they differ by up to 2.49 eV, or 24% of its mean size.", "by_other_methods": {"about": "Enthalpy at 298 K, partly from measurement. The gases and the solid's free atoms are in each method, in Gaussians, with rev-vdW-DF2's vibrations. The atoms condense by their elements' measured enthalpies of sublimation (CRC Handbook, 2000), and a compound forms from its elements in rev-vdW-DF2. It has no spin–orbit coupling, whose lowering of a heavy atom would put deposition further downhill. No rate or simulation uses it. Against the tabulated enthalpies of 12 reductions of gaseous halides and oxides by H₂, the mean absolute error was 0.46 eV (20% of the mean size) in ωB97M-V, 0.55 (23%) in ωB97M(2) and 0.35 (15%) in CCSD(T). So ωB97M-V missed our pass mark (0.5 eV and 15%). On the 26 reactions by which the slabs' methods were checked, the mean absolute error was 0.72 eV (21% of the mean size) in ωB97M-V, 0.85 (25%) in ωB97M(2) and 0.32 (9.4%) in CCSD(T). On the 3 that burn ligands, the mean absolute error was 1.68 eV (2.7% of the mean size) in ωB97M-V, 1.68 (2.7%) in ωB97M(2) and 0.32 (2.1%) in CCSD(T) (on the 1 that gave a value). No scored case had Rh or Ir.", "enthalpy_at_25_°C_eV": {"CCSD(T)": 24.88, "ωB97M-V": 25.35, "ωB97M(2)": 26.48}}}, "doses": [{"dose": "RhH(PF3)4", "sum": "2 RhH(PF3)4(g) + 2 Al* → 2 RhAl(s) + 8 PF3(g) + H2(g)", "steps": [{"step": "RhH(PF3)4(g) → RhH(PF3)4*", "times": "2", "rev-vdW-DF2": [-0.58, 0.0, 3.6, 3.5, 3.0], "r²SCAN+rVV10": [-0.72, 0.0, 3.6, 3.5, 3.5], "optB88-vdW": [-0.78, 0.0, 3.6, 3.5, 3.5], "RPBE": [0.34, 0.34, -5.3, -4.5, -3.8]}, {"step": "RhH(PF3)4* → Rh(PF3)4* + H*", "times": "2", "note": "In DFT further bonds parted beyond its top.", "rev-vdW-DF2": [-1.43, 0.23, 10.8, 11.1, 11.3], "r²SCAN+rVV10": [-1.75, 0.07, 12.5, 12.5, 12.5], "optB88-vdW": [-1.25, 0.27, 10.4, 10.8, 11.1], "RPBE": [-0.11, 0.84, 4.3, 5.7, 6.8], "bonds_at_the_saddle": "Rh–H 2.16 Å", "log10_prefactor": 13.1}, {"step": "Rh(PF3)4* → Rh(PF3)3* + PF3*", "times": "2", "rev-vdW-DF2": [-1.86, 0.06, 11.0, 11.2, 11.3], "r²SCAN+rVV10": [-2.03, 0.0, 11.8, 11.8, 11.8], "optB88-vdW": [-1.87, 0.01, 11.6, 11.7, 11.7], "RPBE": [-2.27, 0.0, 12.7, 12.5, 12.4], "bonds_at_the_saddle": "Rh–P 3.00 Å", "log10_prefactor": 11.7}, {"step": "Rh(PF3)3* → Rh(PF3)2* + PF3*", "times": "2", "rev-vdW-DF2": [-0.77, 0.57, 6.3, 7.4, 8.1], "r²SCAN+rVV10": [-0.8, 0.67, 5.3, 6.5, 7.4], "optB88-vdW": [-0.73, 0.57, 6.3, 7.3, 8.1], "RPBE": [-0.85, 0.62, 5.8, 7.0, 7.8], "bonds_at_the_saddle": "Rh–P 2.35 Å", "log10_prefactor": 12.4}, {"step": "Rh(PF3)2* → Rh(PF3)* + PF3*", "times": "2", "rev-vdW-DF2": [0.05, 0.62, 6.0, 7.1, 7.9], "r²SCAN+rVV10": [-0.02, 0.59, 6.3, 7.3, 8.1], "optB88-vdW": [0.08, 0.68, 5.3, 6.6, 7.4], "RPBE": [-0.01, 0.83, 3.8, 5.3, 6.3], "bonds_at_the_saddle": "Rh–P 2.85 Å", "log10_prefactor": 12.5}, {"step": "Rh(PF3)* → Rh* + PF3*", "times": "2", "rev-vdW-DF2": [0.05, 1.03, 1.5, 3.4, 4.7], "r²SCAN+rVV10": [-0.01, 0.97, 2.1, 3.9, 5.1], "optB88-vdW": [0.07, 1.04, 1.3, 3.2, 4.6], "RPBE": [0.07, 1.08, 0.8, 2.9, 4.3], "bonds_at_the_saddle": "Rh–P 3.48 Å", "log10_prefactor": 12.4}, {"step": "PF3* → PF3(g)", "times": "8", "rev-vdW-DF2": [1.74, 1.74, -1.0, 2.0, 4.1], "r²SCAN+rVV10": [2.14, 2.14, -5.3, -1.6, 1.1], "optB88-vdW": [1.7, 1.7, -0.6, 2.3, 4.4], "RPBE": [1.19, 1.19, 4.8, 6.8, 8.2], "log10_prefactor": 17.3}, {"step": "2 H* → H2*", "rev-vdW-DF2": [0.47, 0.48, 7.8, 8.9, 9.7], "r²SCAN+rVV10": [0.49, 0.49, 7.6, 8.8, 9.6], "optB88-vdW": [0.45, 0.48, 8.0, 9.1, 9.9], "RPBE": [0.43, 0.45, 8.3, 9.3, 10.0], "bonds_at_the_saddle": "H–H 1.18 Å", "log10_prefactor": 13.2}, {"step": "H2* → H2(g)", "rev-vdW-DF2": [0.52, 0.52, 9.4, 10.3, 10.9], "r²SCAN+rVV10": [0.71, 0.71, 7.3, 8.5, 9.4], "optB88-vdW": [0.41, 0.41, 10.5, 11.2, 11.6], "RPBE": [0.3, 0.3, 11.7, 12.1, 12.5], "log10_prefactor": 14.8}, {"step": "Rh* → Rh(s)", "times": "2", "reaction_energy_eV": {"rev-vdW-DF2": -1.04, "r²SCAN+rVV10": -1.07, "optB88-vdW": -0.93, "RPBE": -0.76}}, {"step": "2/5 Rh(s) + Al* → 1/5 Rh2Al5(s)", "times": "5", "reaction_energy_eV": {"rev-vdW-DF2": -0.42, "r²SCAN+rVV10": -0.54, "optB88-vdW": -0.41, "RPBE": -0.66}}, {"step": "1/3 Rh2Al5(s) → 2/3 RhAl(s) + Al*", "times": "3", "reaction_energy_eV": {"rev-vdW-DF2": -0.32, "r²SCAN+rVV10": -0.27, "optB88-vdW": -0.33, "RPBE": -0.08}}]}, {"dose": "Al(CH3)2Cl", "sum": "2 RhAl(s) + 10 Al(CH3)2Cl(g) → 1/2 Rh4Al13(s) + 5 Al(CH3)Cl2(g) + 1/2 Al* + 15 CH3(g)", "steps": [{"step": "Al(CH3)2Cl(g) → Al(CH3)2Cl*", "times": "10", "rev-vdW-DF2": [-1.62, 0.0, 4.7, 4.9, 4.8], "r²SCAN+rVV10": [-1.86, 0.0, 4.0, 4.8, 4.8], "optB88-vdW": [-1.57, 0.0, 4.5, 4.9, 4.8], "RPBE": [-0.56, 0.0, 4.9, 4.1, 3.6]}, {"step": "Al(CH3)2Cl* → Al(CH3)2* + Cl*", "times": "5", "rev-vdW-DF2": [0.08, 0.09, 12.0, 12.2, 12.3], "r²SCAN+rVV10": [-0.01, 0.03, 12.7, 12.7, 12.8], "optB88-vdW": [0.14, 0.14, 11.7, 11.9, 12.1], "RPBE": [0.13, 0.14, 11.5, 11.7, 11.9], "bonds_at_the_saddle": "Al–Cl 2.86 Å", "log10_prefactor": 13.0}, {"step": "Al(CH3)2Cl* → Al(CH3)Cl* + CH3*", "times": "5", "rev-vdW-DF2": [-0.15, 0.0, 12.8, 12.8, 12.7], "r²SCAN+rVV10": [-0.18, 0.02, 12.6, 12.6, 12.6], "optB88-vdW": [-0.11, 0.01, 12.7, 12.7, 12.7], "RPBE": [-0.16, 0.02, 12.6, 12.6, 12.6], "bonds_at_the_saddle": "Al–C 2.68 Å", "log10_prefactor": 12.8}, {"step": "Al(CH3)2* → Al(CH3)* + CH3*", "times": "5", "rev-vdW-DF2": [-0.3, 10.3, 10.7, 11.0], "r²SCAN+rVV10": [-0.35, 0.29, 9.8, 10.3, 10.7], "optB88-vdW": [0.2, 10.8, 11.2, 11.4], "RPBE": [-0.24, 10.3, 10.7, 11.0], "bonds_at_the_saddle": "Al–C 2.70 Å", "log10_prefactor": 12.9}, {"step": "Al(CH3)Cl* + Cl* → Al(CH3)Cl2*", "times": "5", "note": "Its lowest proposed path had no saddle. Any further barrier is the height of a pose on that path over the lowest one.", "rev-vdW-DF2": [0.07, 0.09, 12.2, 12.4, 12.6], "r²SCAN+rVV10": [0.06, 0.06, 12.3, 12.5, 12.7], "optB88-vdW": [0.06, 0.09, 12.4, 12.6, 12.7], "RPBE": [0.1, 0.14, 11.9, 12.2, 12.4], "log10_prefactor": 13.2}, {"step": "Al(CH3)Cl2* → Al(CH3)Cl2(g)", "times": "5", "rev-vdW-DF2": [1.82, 1.82, -1.9, 1.3, 3.5], "r²SCAN+rVV10": [2.07, 2.07, -4.5, -0.9, 1.7], "optB88-vdW": [1.8, 1.8, -1.6, 1.5, 3.7], "RPBE": [0.76, 0.76, 9.4, 10.7, 11.5], "log10_prefactor": 17.3}, {"step": "Al(CH3)* → Al* + CH3*", "times": "5", "rev-vdW-DF2": [0.88, 1.46, -3.0, -0.4, 1.5], "r²SCAN+rVV10": [0.9, 1.58, -4.3, -1.4, 0.6], "optB88-vdW": [0.97, 1.47, -3.1, -0.4, 1.4], "RPBE": [1.29, 1.79, -6.5, -3.2, -0.9], "bonds_at_the_saddle": "Al–C 2.71 Å", "log10_prefactor": 12.5}, {"step": "4/9 RhAl(s) + Al* → 1/9 Rh4Al13(s)", "times": "9/2", "reaction_energy_eV": {"rev-vdW-DF2": 0.41, "r²SCAN+rVV10": 0.37, "optB88-vdW": 0.43, "RPBE": 0.18}}, {"step": "CH3* → CH3(g)", "times": "15", "rev-vdW-DF2": [1.93, 1.93, -3.2, 0.2, 2.5], "r²SCAN+rVV10": [1.9, 1.9, -2.9, 0.4, 2.7], "optB88-vdW": [1.83, 1.83, -2.2, 1.0, 3.3], "RPBE": [1.36, 1.36, 2.9, 5.2, 6.8], "log10_prefactor": 17.1}]}, {"dose": "H2", "sum": "1/2 Rh4Al13(s) → Rh2Al5(s) + 3/2 Al*", "steps": [{"step": "1/3 Rh4Al13(s) → 2/3 Rh2Al5(s) + Al*", "times": "3/2", "reaction_energy_eV": {"rev-vdW-DF2": -0.6, "r²SCAN+rVV10": -0.59, "optB88-vdW": -0.62, "RPBE": -0.38}}]}]}, "competing_reactions": {"fastest_steps_of_each_reactant_and_ligand": {"RhH(PF3)4*": [{"step": "RhH(PF3)4* → RhH(PF3)4(g)", "rev-vdW-DF2": [0.58, 0.58, 12.1, 13.0, 13.1], "r²SCAN+rVV10": [0.72, 0.72, 10.6, 11.8, 12.5], "optB88-vdW": [0.78, 0.78, 10.0, 11.2, 12.1], "RPBE": [-0.34, 0.0, 13.0, 13.1, 13.1], "log10_prefactor": 18.1}, {"step": "RhH(PF3)4* → Rh(PF3)4* + H*", "values": "as above"}, {"step": "RhH(PF3)4* + H* → Rh(PF3)4* + H2*", "rev-vdW-DF2": [-0.96, 0.71, 6.5, 7.7, 8.7], "r²SCAN+rVV10": [-1.26, 0.83, 5.2, 6.7, 7.7], "optB88-vdW": [-0.8, 0.67, 6.9, 8.1, 8.9], "RPBE": [0.31, 0.86, 4.8, 6.4, 7.5], "bonds_at_the_saddle": "Rh–H 2.33 Å, H–H 0.96 Å", "log10_prefactor": 14.0}], "Al(CH3)2Cl*": [{"step": "Al(CH3)2Cl* → Al(CH3)Cl* + CH3*", "values": "as above"}, {"step": "Al(CH3)2Cl* → Al(CH3)2* + Cl*", "values": "as above"}, {"step": "Al(CH3)2Cl* → Al(CH3)2Cl(g)", "rev-vdW-DF2": [1.62, 1.62, 1.6, 4.5, 6.4], "r²SCAN+rVV10": [1.86, 1.86, -0.9, 2.4, 4.7], "optB88-vdW": [1.57, 1.57, 2.2, 5.0, 6.8], "RPBE": [0.56, 0.56, 13.0, 13.1, 13.1], "log10_prefactor": 18.7}], "H2*": [{"step": "H2* → 2 H*", "rev-vdW-DF2": [-0.47, 0.01, 13.0, 13.1, 13.1], "r²SCAN+rVV10": [-0.49, 0.0, 13.0, 13.1, 13.1], "optB88-vdW": [-0.45, 0.03, 13.0, 13.1, 13.1], "RPBE": [-0.43, 0.02, 13.0, 13.1, 13.1], "bonds_at_the_saddle": "H–H 1.18 Å", "log10_prefactor": 13.2}, {"step": "H2* → H2(g)", "values": "as above"}], "PF3*": [{"step": "PF3* → PF2* + F*", "rev-vdW-DF2": [-0.2, 0.94, 3.8, 5.5, 6.7], "r²SCAN+rVV10": [-0.13, 1.13, 1.7, 3.8, 5.2], "optB88-vdW": [-0.23, 0.86, 4.6, 6.1, 7.2], "RPBE": [-0.15, 1.02, 2.8, 4.7, 6.0], "bonds_at_the_saddle": "P–F 2.62 Å", "log10_prefactor": 13.7}, {"step": "PF3* → PF3(g)", "values": "as above"}], "CH3*": [{"step": "CH3* → CH2* + H*", "rev-vdW-DF2": [0.26, 0.64, 7.1, 8.1, 8.9], "r²SCAN+rVV10": [0.29, 0.7, 6.5, 7.6, 8.4], "optB88-vdW": [0.32, 0.71, 6.4, 7.5, 8.4], "RPBE": [0.34, 0.7, 6.5, 7.7, 8.5], "bonds_at_the_saddle": "C–H 1.73 Å", "log10_prefactor": 13.8}, {"step": "CH3* → CH3(g)", "values": "as above"}]}, "the_precursor_alone": {"about": "One dose and purge of the precursor on the clean face at 400 °C, in rev-vdW-DF2's simulation.", "gases_given_off_less_taken_up_per_nm2": {"RhH(PF3)4(g)": -0.84, "AlF3(g)": 0.56, "H2(g)": 0.35, "HF(g)": 0.14, "PF3(g)": 0.1}, "left_on_each_nm2": {"P*": 3.2, "AlF3*": 2.2, "F*": 0.56, "Rh*": 0.51, "AlF2*": 0.36}, "one_of_its_routes": "4 RhAl(s) + RhH(PF3)4(g) → 5 Rh(s) + 4 AlF3* + 1/2 H2(g) + 4 P*", "steps": [{"step": "RhH(PF3)4(g) → RhH(PF3)4*", "values": "as above"}, {"step": "RhH(PF3)4* → Rh(PF3)4* + H*", "values": "as above"}, {"step": "Rh(PF3)4* → Rh(PF3)3* + PF3*", "values": "as above"}, {"step": "Rh(PF3)3* → Rh(PF3)2* + PF3*", "values": "as above"}, {"step": "Rh(PF3)2* → Rh(PF3)* + PF3*", "values": "as above"}, {"step": "Rh(PF3)* → Rh* + PF3*", "values": "as above"}, {"step": "PF3* → PF2* + F*", "times": "4", "values": "as above"}, {"step": "PF2* → PF* + F*", "times": "4", "rev-vdW-DF2": [0.05, 0.33, 9.8, 10.4, 10.8], "r²SCAN+rVV10": [0.24, 0.4, 9.0, 9.7, 10.3], "optB88-vdW": [-0.12, 0.26, 10.6, 11.0, 11.3], "RPBE": [0.16, 0.41, 8.9, 9.7, 10.2], "bonds_at_the_saddle": "F–P 2.68 Å", "log10_prefactor": 13.3}, {"step": "PF* → F* + P*", "times": "4", "note": "Its top isn't a converged saddle, but is held where a learned potential's was.", "rev-vdW-DF2": [-0.07, 10.2, 10.6, 10.9], "r²SCAN+rVV10": [-0.2, 0.21, 10.2, 10.6, 10.9], "optB88-vdW": [-0.15, 0.26, 9.8, 10.3, 10.6], "RPBE": [-0.15, 0.15, 10.9, 11.2, 11.4], "log10_prefactor": 12.5}, {"step": "2 H* → H2*", "times": "1/2", "values": "as above"}, {"step": "H2* → H2(g)", "times": "1/2", "values": "as above"}, {"step": "Rh* → Rh(s)", "values": "as above"}, {"step": "RhAl(s) → Rh(s) + Al*", "times": "4", "reaction_energy_eV": {"rev-vdW-DF2": 1.54, "r²SCAN+rVV10": 1.76, "optB88-vdW": 1.51, "RPBE": 1.76}}, {"step": "Al* + F* → AlF*", "times": "4", "rev-vdW-DF2": [-1.41, 0.15, 10.7, 11.0, 11.2], "r²SCAN+rVV10": [-1.53, 0.31, 9.0, 9.6, 10.0], "optB88-vdW": [-1.36, 0.13, 10.9, 11.1, 11.3], "RPBE": [-1.56, 0.17, 10.5, 10.8, 11.0], "bonds_at_the_saddle": "Al–F 2.39 Å", "log10_prefactor": 12.3}, {"step": "AlF* + F* → AlF2*", "times": "4", "rev-vdW-DF2": [-0.68, 0.17, 10.5, 10.8, 11.0], "r²SCAN+rVV10": [-0.71, 0.27, 9.4, 9.9, 10.3], "optB88-vdW": [-0.68, 0.15, 10.7, 10.9, 11.1], "RPBE": [-0.6, 0.19, 10.2, 10.6, 10.8], "bonds_at_the_saddle": "Al–F 2.54 Å", "log10_prefactor": 12.3}, {"step": "AlF2* + F* → AlF3*", "times": "4", "rev-vdW-DF2": [-0.57, 0.09, 11.2, 11.4, 11.5], "r²SCAN+rVV10": [-0.64, 0.08, 11.2, 11.4, 11.5], "optB88-vdW": [-0.59, 0.08, 11.3, 11.4, 11.5], "RPBE": [-0.5, 0.12, 10.8, 11.1, 11.2], "bonds_at_the_saddle": "Al–F 3.06 Å", "log10_prefactor": 12.1}]}, "by_thermodynamics": {"about": "Each reactant's most favourable overall reaction by itself or with the film, whatever its rate, among the calculated solids and this network's gases, by rev-vdW-DF2's free energy at 300 °C.", "RhH(PF3)4": {"reaction": "4 RhAl(s) + RhH(PF3)4(g) → 4 AlF3(s) + 2 Rh2P(s) + RhP2(s) + 1/2 H2(g)", "electronic energy, and free energy at 200, 300 and 400 °C with each gas at 1 bar, in eV": {"rev-vdW-DF2": [-17.43, -15.93, -15.61, -15.31], "r²SCAN+rVV10": [-18.99, -17.49, -17.17, -16.87], "optB88-vdW": [-18.78, -17.27, -16.96, -16.65], "RPBE": [-13.22, -11.72, -11.4, -11.1]}, "agreement": "The functionals agree on the sign at 300 °C, where they differ by up to 5.77 eV, or 38% of its mean size."}, "Al(CH3)2Cl": {"reaction": "Al(CH3)2Cl(g) → 1/6 Al4C3(s) + 1/3 AlCl3(s) + 3/2 CH4(g)", "electronic energy, and free energy at 200, 300 and 400 °C with each gas at 1 bar, in eV": {"rev-vdW-DF2": [-1.28, -1.12, -1.09, -1.06], "r²SCAN+rVV10": [-1.42, -1.27, -1.24, -1.2], "optB88-vdW": [-1.3, -1.15, -1.12, -1.08], "RPBE": [-0.7, -0.54, -0.51, -0.48]}, "agreement": "The functionals agree on the sign at 300 °C, where they differ by up to 0.73 eV, or 74% of its mean size."}, "H2": "none"}, "decomposition_in_the_gas": {"method": "Single points in Gaussian bases in our DFT code, on PBE0-D3(BJ) structures, for the single steps that a search with the learned potential OrbMol-v2 found likeliest. Saddles have transition-state theory's rates, and bonds that break without one a ceiling, from rejoining at every collision. The rates are for 10 Pa of the vapour in 100 Pa of N2, and are forward ones alone, so less is lost where the products rejoin. Surfaces, chains and routes of several steps aren't counted, and can be far faster. Against 5 measured rates of silanes' and aluminium alkyls' eliminations at high pressure, the rates were off by a mean factor of 18.1 in ωB97M-V, 19.8 in PBE0-D3(BJ) and 86.0 in r²SCAN-D4. As free-energy barriers, in ωB97M-V, 8 differences between them of over 0.2 eV (0.68 on average) were 29% off, and 100% had the right sign. So ωB97M-V missed our pass mark (tenfold, with differences under 50% off and 85% right in sign). No transition metal's rate was checked, nor the slowing at low pressure. These rates aren't in the simulation.", "RhH(PF3)4": {"fastest_at_400_°C": "RhH(PF3)4 → RhH(PF3)3 + PF3", "log10 of a ceiling on the calculated channels' forward rate per second at 200, 300 and 400 °C": {"ωB97M-V": [5.9, 6.6, 6.8], "PBE0-D3(BJ)": [5.0, 6.5, 6.7], "r²SCAN-D4": [4.2, 6.3, 6.7], "ωB97M(2)": [4.5, 6.4, 6.7], "CCSD(T)": [5.4, 6.5, 6.7]}}, "Al(CH3)2Cl": {"fastest_at_400_°C": "Al(CH3)2Cl → Al(CH3)Cl + CH3", "doubts": ["Some of these results are doubtful; see the notes after them."], "log10 of a ceiling on the calculated channels' forward rate per second at 200, 300 and 400 °C": {"ωB97M-V": [-21.8, -14.8, -9.9], "PBE0-D3(BJ)": [-19.4, -12.7, -8.2], "r²SCAN-D4": [-18.0, -11.5, -7.2], "ωB97M(2)": [-21.3, -14.4, -9.6], "CCSD(T)": [-20.6, -13.8, -9.1]}, "notes_on_the_results": {"doubts": ["The splitting of Al2(CH3)4Cl2 isn't counted as decomposition. In ωB97M-V, 0.942% of the formula units in 10 Pa are single Al(CH3)2Cl at 100 °C, and 100% at 400 °C. The total lacks their reactions with each other, and the oligomers' own channels."]}}, "H2": {"fastest_at_400_°C": "H2 → 2 H", "log10 of a ceiling on the calculated channels' forward rate per second at 200, 300 and 400 °C": {"ωB97M-V": [-39.8, -31.6, -25.8], "PBE0-D3(BJ)": [-38.0, -30.1, -24.5], "r²SCAN-D4": [-39.4, -31.3, -25.6], "ωB97M(2)": [-39.8, -31.6, -25.8], "CCSD(T)": [-40.2, -31.9, -26.1]}}}}, "simulated_growth": {"about": "Simulated every 25 °C. Growth is the metal's atoms a nm² in the last cycle, and counts from 0.15. It's unlimited, as in chemical vapour deposition, if it's over 30 or if a dose of the precursor by itself still deposits over a quarter as much after 200 to 1,900 s of it, on the shared steps, which lack any traps or routes that this cycle's add. That deposit may then still be changing, by tenfold or more. What one reactant deposits otherwise is named at about that share, and etching is a net loss of the metal. Such rates assume an endless supply of gas. Self-limited growth needn't be saturated, since the cycle may clear the residues that stop a reactant by itself. A window is where growth is self-limited, the metal's share of the deposit is within 9 at.% of the film's, the precursor doesn't go on depositing with its residues, and no foreign solid is named. One is named only if it's favoured at the end of every dose (in unlimited growth, of the precursor's), among the elements and the incomplete set of compounds, nearly all binary, that were calculated. The face also has to hold over one atom a nm² of each of its foreign elements, even if only in whole ligands, so a solid may be favoured within a window too. Of several, the one that gains most for each of its atoms is named, though another may be more stable. All four functionals put every checked deposition from a halide, a carbonyl or RuO4 too far uphill, by about half of its enthalpy's mean size, so a lack of growth, or etching, may be false even where they agree.", "doubt": "Any metal from the precursor by itself grows at this compound face's rates, though it would soon cover the face, so such growth may be false. AlF3 leaves as fast as its vapour pressure in the model allows at 375 °C in rev-vdW-DF2; 425 °C in optB88-vdW. That rate is an upper bound, and the pressure can be several powers of ten off, so any etching, onset or end of growth there is unsure. Growth counts as self-limited at 575 to 650 °C in r²SCAN+rVV10, though it's unlimited at a lower temperature. Only thresholds tell the two apart, so it may still rise in step with the dose.", "rev-vdW-DF2": {"outcomes": {"50 °C": "no growth of RhAl, with solid AlF3 favoured", "75 to 575 °C": "no growth of RhAl, with solid AlP favoured"}, "°C": [100, 150, 200, 250, 300, 350, 400], "Rh in a cycle": [0, 0, 0, 0.0086, 0.014, 0.023, 0.035], "Al in a cycle": [0, 0, 0.0071, 0.074, 0.02, 0.063, 0.094], "Rh from the precursor alone": [0, 0, 0.013, 0.029, 0.03, 0.028, 0.028], "still_changing_in_the_last_cycle": "225 °C", "at_400_°C_where_the_cycles_give_no_growth": {"left_on_each_nm2": {"Al*": 12, "P*": 7.9, "AlCl*": 6.5}, "most_limiting_step": "RhH(PF3)4* → Rh(PF3)4* + H*, in the dose and purge of RhH(PF3)4. Its barrier on the bare face is 0.23 eV. Made ten times faster both ways, it raises the growth a few cycles later from 0.035 to 0.24, the most of 48 tried that pile up no residue. Over the last 20 of 200 more cycles the mean growth is 0.24 with that haste, and 0.035 without."}}, "r²SCAN+rVV10": {"outcomes": {"50 °C": "no growth of RhAl, with solid Rh2P favoured", "75 °C": "no growth of RhAl, with solid AlF3 favoured", "100 °C": "no growth of RhAl", "125 to 175 °C": "no growth of RhAl, with solid AlP favoured", "200 to 400 °C": "unlimited growth, with solid AlP favoured", "425 to 450 °C": "unlimited growth, off the film's composition, with solid AlP favoured", "475 to 550 °C": "unlimited growth, off the film's composition, with solid AlP favoured; the precursor by itself deposits more if its residues can form Rh2P", "575 to 650 °C": "self-limited growth, off the film's composition, with solid AlP favoured; the precursor by itself deposits more if its residues can form Rh2P"}, "°C": [100, 150, 200, 250, 300, 350, 400], "Rh in a cycle": [0.1, 0.13, 0.16, 0.2, 0.24, 0.29, 0.35], "Al in a cycle": [0.1, 0.13, 0.16, 0.2, 0.33, 0.49], "Rh from the precursor alone": [0.1, 0.12, 0.18, 0.27, 0.36, 0.33, 0.33], "earlier_cycles_that_did_grow_where_the_last_doesn't,_if_ten_or_more": {"100 °C": 10, "125 °C": 12}, "at_175_°C_where_the_cycles_give_no_growth": {"left_on_each_nm2": {"P*": 8.0, "AlCl*": 7.5, "Al*": 1.1, "H*": 0.094}, "most_limiting_step": "RhH(PF3)4* → Rh(PF3)4* + H*, in the dose and purge of RhH(PF3)4. Its barrier on the bare face is 0.07 eV. Made ten times faster both ways, it raises the growth a few cycles later from 0.14 to 0.45, the most of 24 tried that pile up no residue. Over the last 20 of 200 more cycles the mean growth is 0.45 with that haste, and 0.14 without."}}, "optB88-vdW": {"°C": [100, 150, 200, 250, 300, 350, 400], "Rh in a cycle": [0, 0, 0, 0.0092, 0.015, 0.022, 0.041], "Al in a cycle": [0, 0, 0.0087, 0.015, 0.02, 0.063, 0.11], "Rh from the precursor alone": [0, 0, 0.0078, 0.019, 0.035, 0.054, 0.03], "still_changing_in_the_last_cycle": "125 and 325 to 375 °C", "at_400_°C_where_the_cycles_give_no_growth": {"left_on_each_nm2": {"Al*": 12, "P*": 7.9, "AlCl*": 3.7, "Al(CH3)*": 1.2}, "most_limiting_step": "RhH(PF3)4* → Rh(PF3)4* + H*, in the dose and purge of RhH(PF3)4. Its barrier on the bare face is 0.27 eV. Made ten times faster both ways, it raises the growth a few cycles later from 0.041 to 0.19, the most of 49 tried that pile up no residue. Over the last 20 of 200 more cycles the mean growth is 0.19 with that haste, and 0.041 without."}}, "RPBE": {"outcomes": {"50 to 150 °C": "no growth of RhAl", "175 to 200 °C": "no growth of RhAl, with solid C favoured", "225 to 275 °C": "no growth of RhAl", "300 °C": "no growth of RhAl, with solid C favoured", "325 to 425 °C": "no growth of RhAl", "450 to 475 °C": "no growth of RhAl, with solid C favoured", "500 to 650 °C": "no growth of RhAl"}, "°C": [100, 150, 200, 250, 300, 350, 400], "Rh in a cycle": [0, 0, 0, 0, 0, 0, 0], "Al in a cycle": [0, 0.014, 0.015, 0.074, 0, 0.045, 0.026], "Rh from the precursor alone": [0, 0, 0, 0, 0, 0, 0], "still_changing_in_the_last_cycle": "175 to 225, 275, 325 to 350 and 450 °C", "at_400_°C_where_the_cycles_give_no_growth": {"left_on_each_nm2": {"Al*": 10, "AlCl*": 2.4, "Al(CH3)*": 0.9}}}, "rev-vdW-DF2, if every adsorbate crowds every other": {"50 to 75 °C": "no growth of RhAl, with solid Rh2P favoured", "100 to 225 °C": "no growth of RhAl", "250 to 400 °C": "no growth of RhAl, with solid C favoured", "425 to 600 °C": "no growth of RhAl, with solid AlP favoured", "625 to 650 °C": "no growth of RhAl"}, "rev-vdW-DF2, if a metal atom can join or leave the film with one halogen, as at a kink": {"50 °C": "no growth of RhAl, with solid AlF3 favoured", "75 to 575 °C": "no growth of RhAl, with solid AlP favoured", "600 to 650 °C": "self-limited growth, off the film's composition, with solid AlP favoured"}}, "one_simulated_cycle": {"about": "Cycle 58 of rev-vdW-DF2's simulation at 600 °C, on each nm². Only the largest amounts are given.", "doses": [{"dose": "RhH(PF3)4", "gases_given_off_less_taken_up": {"AlF(g)": 0.62, "PF3(g)": 0.37, "RhH(PF3)4(g)": -0.16, "H2(g)": 0.082}, "left_after_its_purge": {"Al*": 12, "P*": 8.0, "AlF*": 0.23}, "change_in_solids": {"RhAl(s)": 0.61, "Rh2Al5(s)": -0.084, "Rh4Al13(s)": -0.046, "Rh2Al9(s)": -0.046}}, {"dose": "Al(CH3)2Cl", "gases_given_off_less_taken_up": {"CH3(g)": 840, "Al(CH3)2Cl(g)": -450, "AlCl(g)": 450, "H2(g)": 58, "C2H2(g)": 25, "Al(CH3)Cl2(g)": 1.0, "AlF(g)": 0.23}, "left_after_its_purge": {"Al*": 12, "P*": 8.0, "Al(CH3)*": 4.3, "C2*": 3.1}, "change_in_solids": {"RhAl(s)": 1.9, "Rh2Al5(s)": -0.84, "Rh4Al13(s)": -0.037, "Rh2Al9(s)": -0.021}}, {"dose": "H2", "gases_given_off_less_taken_up": {"H2(g)": -5.7, "CH4(g)": 4.3, "C2H2(g)": 3.0, "PH3(g)": 0.29, "C2H4(g)": 0.046, "CH3(g)": 0.045, "AlCl(g)": 0.009}, "left_after_its_purge": {"Al*": 12, "P*": 7.7}, "change_in_solids": {"RhAl(s)": -2.5, "Rh2Al5(s)": 0.99, "Rh4Al13(s)": 0.091, "Rh2Al9(s)": 0.072}}]}, "simulated_window_up_to_400_°C": {"rev-vdW-DF2": "none", "r²SCAN+rVV10": "none", "optB88-vdW": "none", "RPBE": "none", "agreement": "No functional has one.", "rev-vdW-DF2, if every adsorbate crowds every other": "none", "rev-vdW-DF2, if a metal atom can join or leave the film with one halogen, as at a kink": "none"}}